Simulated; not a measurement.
{"material": "PtGe on β-Ga₂O₃(001)", "family": "contacts to zinc oxide and gallium oxide", "design": {"semiconductor": "beta-Ga2O3", "face": "(001)", "contact": "PtGe"}, "name": "PtGe on β-Ga₂O₃(001)", "semiconductor": "beta-Ga2O3", "semiconductor_face": "(001)", "contact": "PtGe", "contact_structure": "MnP type", "contact_space_group": "Pnma", "spin": "none, so any magnetic order is left out", "terminating_element": null, "segregated_element": null, "method": "Periodic cells of alternating semiconductor and contact, each with two interfaces and its own orientation of the contact, which takes the strain. The learned potential PET-MAD chose each cell's endings and arrangement. The DFT code then relaxed all but the semiconductor's middle in r²SCAN (PAW, 480 eV). A barrier joins r²SCAN's Fermi level to the bulk's HSE06 band edges through the electrostatic potential in that middle. It and the interface energy are means of the cell's two interfaces. The interface energy is against the bulk semiconductor and the strained contact, whose strain energy is the learned potential's, at the chemical potentials given, which are in the middle of any range that is left free, and against the pure element for any added atoms. That with no reservoir has each cell at the potentials that favour it least, of those that the two crystals allow. A relaxation has settled once its forces are under 0.12 eV/Å and the next step promises under 0.03 eV, or once they are under 0.35 eV/Å and two steps have gained under 0.03 eV.", "check_against_measurements": {"summary": "This method failed its comparison with measurements on such contacts. Against published electron barriers of 28 contacts on ZnO and β-Ga₂O₃, it was 0.57 eV off (root mean square), and 0.28 eV too low on average. The difference between two contacts was 0.75 eV off, which is worse than the 0.25 eV of predicting none, as it makes barriers vary with the metal far more than measured ones do. Compounds and interface energies are unchecked. That comparison came before the search was made to favour stoichiometric faces, and a rerun of most of its cases was still worse than predicting none. The calculated gaps of ZnO and β-Ga₂O₃ are only 2.50 and 4.19 eV, against a measured 3.35 (as quoted in Allen's thesis, University of Canterbury, 2008) and 4.88 (as quoted by Mock et al., Physical Review B 96, 245205, 2017), so hole barriers are probably too low. So these values are this method's, and aren't known to be a real contact's.", "properties": {}}, "notes": ["with one cell, the barrier is that of the arrangement found, and another search could give a different one", "every interface is clean and at 0 K; the search lets the outer 3 to 4 Å of each crystal mix, which for a reactive metal can take up most or all of the contact, as that may be only 11 Å thick", "the search is short and can miss the lowest arrangement, and the barriers have no image lowering or band bending", "the k-mesh is shifted to leave out the zone's centre, so states at a band's very edge aren't sampled; a negative barrier means that the Fermi level lies in the band, and its size is rough", "in choosing the cells, any more or less O than a stoichiometric face has was priced at whichever end of the semiconductor's range of chemical potentials favours it least"], "caution": "Some of these results are doubtful; see the notes after them.", "electron_barrier_eV": 0.68, "hole_barrier_eV": 3.51, "hse06_band_gap_eV": 4.19, "interface_energy_J_per_m2": 1.23, "interface_energy_with_no_reservoir_J_per_m2": 1.23, "values_are": "means over the cells", "cells_without_a_result": 0, "barrier_standard_error_eV": 0.27, "barrier_standard_error_is": "from the 0.27 eV by which such a contact's cells usually scatter", "chemical_potentials_against_the_elements_eV": {"Ga": -2.61, "O": -1.74, "Pt": -0.47, "Ge": -0.47}, "cells": [{"contact_face": "(010)", "contact_strains_percent": [5.2, 0.1], "area_angstrom2": 74.5, "formula": "Ga64Ge32O96Pt32", "electron_barrier_eV": 0.68, "hole_barrier_eV": 3.51, "interface_energy_J_per_m2": 1.23, "k_mesh": [4, 2, 1], "largest_force_eV_per_angstrom": 0.094, "relaxation_settled": true, "thickest_mixed_layer_angstrom": 0.0, "contact_atoms": 64, "contact_atoms_over_3.6_angstrom_from_the_semiconductors": 42, "structure_from_the_learned_potential": {"lattice_angstrom": [[-6.077, 0.0, 0.0], [0.0, -12.256, 0.0], [-0.581, 5.407, 37.13]], "species": ["Pt", "Ge", "Ge", "Ge", "Pt", "Pt", "Pt", "Ge", "Pt", "Pt", "Pt", "Ge", "Pt", "Ge", "Ge", "Ge", "O", "O", "O", "O", "Ga", "Ga", "Ga", "Ga", "O", "O", "O", "O", "Ga", "Ga", "Ga", "Ga", "O", "O", "O", "O", "O", "O", "O", "O", "Ga", "Ga", "Ga", "Ga", "O", "O", "O", "O", "Ga", "Ga", "Ga", "Ga", "O", "O", "O", "O", "O", "O", "O", "O", "Ga", "Ga", "Ga", "Ga", "O", "O", "O", "O", "Ga", "Ga", "Ga", "Ga", "O", "O", "O", "O", "O", "O", "O", "O", "Ga", "Ga", "Ga", "Ga", "O", "O", "O", "O", "Ga", "Ga", "Ga", "Ga", "O", "O", "O", "O", "O", "O", "O", "O", "Ga", "Ga", "Ga", "Ga", "O", "O", "O", "O", "Ga", "Ga", "Ga", "Ga", "O", "O", "O", "O", "O", "O", "O", "O", "Ga", "Ga", "Ga", "Ga", "O", "O", "O", "O", "Ga", "Ga", "Ga", "Ga", "O", "O", "O", "O", "O", "O", "O", "O", "Ga", "Ga", "Ga", "Ga", "O", "O", "O", "O", "Ga", "Ga", "Ga", "Ga", "O", "O", "O", "O", "O", "O", "O", "O", "Ga", "Ga", "Ga", "Ga", "O", "O", "O", "O", "Ga", "Ga", "Ga", "Ga", "O", "O", "O", "O", "Ge", "Ge", "Ge", "Pt", "Ge", "Pt", "Pt", "Pt", "Ge", "Pt", "Pt", "Pt", "Ge", "Ge", "Ge", "Pt", "Pt", "Pt", "Pt", "Pt", "Ge", "Ge", "Ge", "Ge", "Ge", "Ge", "Pt", "Pt", "Ge", "Ge", "Pt", "Pt", "Pt", "Pt", "Pt", "Pt", "Ge", "Ge", "Ge", "Ge", "Ge", "Ge", "Pt", "Pt", "Ge", "Ge", "Pt", "Pt"], "cartesian_positions_angstrom": [[-5.152, -12.054, -14.276], [-3.019, -7.514, -14.181], [-3.283, -1.48, -14.194], [-0.11, -9.797, -14.174], [-2.096, -11.449, -14.007], [-1.701, -5.317, -14.028], [-4.912, -5.903, -13.965], [0.02, -3.506, -13.897], [-4.714, -8.503, -12.588], [-1.79, -8.925, -12.573], [-2.236, -2.88, -12.514], [-3.945, -10.85, -12.406], [-5.117, -1.876, -12.32], [-0.476, -6.811, -12.298], [-1.125, -0.653, -12.28], [-3.42, -4.996, -12.279], [-4.351, -11.893, -10.893], [-3.157, -5.92, -10.733], [-0.155, -5.998, -10.692], [-1.386, -12.075, -10.679], [-6.018, -2.77, -10.212], [-3.061, -2.749, -10.198], [-4.545, -8.869, -10.174], [-1.523, -8.908, -10.137], [-1.491, -3.733, -9.809], [-6.058, -9.875, -9.768], [-4.544, -3.814, -9.762], [-3.037, -9.876, -9.709], [-2.972, -11.776, -9.481], [-6.008, -11.753, -9.458], [-1.588, -5.631, -9.451], [-4.63, -5.683, -9.446], [-3.039, -1.403, -8.9], [-6.022, -1.406, -8.873], [-1.56, -7.544, -8.849], [-4.578, -7.543, -8.848], [-4.536, -11.634, -8.134], [-1.498, -11.639, -8.104], [-3.049, -5.51, -8.102], [-0.029, -5.512, -8.103], [-1.5, -1.276, -7.418], [-4.551, -1.286, -7.423], [-3.046, -7.412, -7.401], [-0.019, -7.411, -7.399], [-1.517, -3.178, -7.122], [-0.008, -9.313, -7.097], [-4.555, -3.183, -7.103], [-3.043, -9.308, -7.072], [-4.562, -10.299, -6.791], [0.0, -4.164, -6.789], [-3.036, -4.164, -6.787], [-1.525, -10.303, -6.779], [-4.568, -7.04, -6.272], [-3.031, -0.924, -6.286], [-1.527, -7.038, -6.267], [0.011, -0.914, -6.275], [-4.559, -10.787, -5.036], [-3.037, -4.65, -5.033], [-1.52, -10.79, -5.027], [-0.001, -4.649, -5.034], [-4.557, -7.505, -4.484], [-3.038, -1.377, -4.484], [-1.519, -7.505, -4.484], [0.0, -1.377, -4.484], [-4.557, -2.371, -4.196], [-3.038, -8.498, -4.196], [-1.519, -2.371, -4.196], [0.0, -8.498, -4.196], [-4.557, -4.28, -3.866], [-3.038, -10.408, -3.866], [-1.519, -4.28, -3.866], [0.0, -10.408, -3.866], [-4.557, -6.171, -3.178], [-3.038, -0.043, -3.178], [-1.519, -6.171, -3.178], [0.0, -0.043, -3.178], [-4.557, -10.242, -2.462], [-3.038, -4.115, -2.462], [-1.519, -10.242, -2.462], [0.0, -4.115, -2.462], [-4.557, -12.133, -1.775], [-3.038, -6.005, -1.775], [-1.519, -12.133, -1.775], [0.0, -6.005, -1.775], [-4.557, -1.787, -1.445], [-3.038, -7.915, -1.445], [-1.519, -1.787, -1.445], [0.0, -7.915, -1.445], [-4.557, -8.908, -1.156], [-3.038, -2.78, -1.156], [-1.519, -8.908, -1.156], [0.0, -2.78, -1.156], [-4.557, -5.652, -0.616], [-3.038, -11.78, -0.616], [-1.519, -5.652, -0.616], [0.0, -11.78, -0.616], [-4.557, -9.376, 0.616], [-3.038, -3.248, 0.616], [-1.519, -9.376, 0.616], [0.0, -3.248, 0.616], [-4.557, -6.119, 1.156], [-3.038, -12.247, 1.156], [-1.519, -6.119, 1.156], [0.0, -12.247, 1.156], [-4.557, -0.985, 1.445], [-3.038, -7.113, 1.445], [-1.519, -0.985, 1.445], [0.0, -7.113, 1.445], [-4.557, -2.894, 1.775], [-3.038, -9.022, 1.775], [-1.519, -2.894, 1.775], [0.0, -9.022, 1.775], [-4.557, -4.785, 2.462], [-3.038, -10.913, 2.462], [-1.519, -4.785, 2.462], [0.0, -10.913, 2.462], [-4.557, -8.857, 3.178], [-3.038, -2.729, 3.178], [-1.519, -8.857, 3.178], [0.0, -2.729, 3.178], [-4.557, -10.747, 3.866], [-3.038, -4.619, 3.866], [-1.519, -10.747, 3.866], [0.0, -4.619, 3.866], [-4.557, -0.401, 4.196], [-3.038, -6.529, 4.196], [-1.519, -0.401, 4.196], [0.0, -6.529, 4.196], [-4.557, -7.522, 4.484], [-3.038, -1.394, 4.484], [-1.519, -7.522, 4.484], [0.0, -1.394, 4.484], [-4.556, -4.25, 5.035], [-3.038, -10.364, 5.027], [-1.52, -4.248, 5.033], [0.002, -10.367, 5.036], [-4.569, -7.985, 6.275], [-3.031, -1.859, 6.268], [-1.527, -7.974, 6.287], [0.01, -1.858, 6.272], [-3.031, -10.852, 6.779], [-4.556, -4.736, 6.789], [-1.52, -4.735, 6.787], [-6.071, -10.855, 6.791], [-1.514, -11.846, 7.071], [-6.078, -5.717, 7.102], [-4.549, -11.842, 7.096], [-3.039, -5.722, 7.121], [-4.54, -1.488, 7.4], [-1.512, -1.487, 7.401], [-3.059, -7.624, 7.418], [-0.007, -7.613, 7.423], [-4.529, -3.387, 8.101], [-1.509, -3.389, 8.101], [-3.058, -9.516, 8.103], [-0.022, -9.521, 8.133], [-6.058, -1.357, 8.847], [-2.997, -1.355, 8.851], [-4.612, -7.493, 8.872], [-1.518, -7.496, 8.9], [-6.006, -3.218, 9.444], [-2.973, -3.271, 9.449], [-4.626, -9.401, 9.458], [-1.584, -9.378, 9.482], [-1.519, -11.278, 9.709], [-0.011, -5.086, 9.763], [-4.575, -11.279, 9.767], [-3.068, -5.168, 9.806], [-3.033, 0.011, 10.136], [-0.011, -0.029, 10.17], [-1.497, -6.148, 10.196], [-4.615, -6.131, 10.213], [-3.168, -9.08, 10.676], [-4.406, -2.902, 10.69], [-1.403, -2.978, 10.731], [-0.202, -9.259, 10.897], [-3.421, -8.244, 12.275], [-1.139, -3.897, 12.279], [-4.08, -2.09, 12.293], [-5.518, -7.04, 12.316], [-0.603, -10.306, 12.409], [-2.298, -6.027, 12.517], [-2.771, 0.017, 12.571], [-5.922, -0.398, 12.584], [-4.566, -5.411, 13.89], [-5.72, -2.994, 13.964], [-2.867, -3.583, 14.017], [-2.466, -9.713, 13.998], [-4.445, -11.365, 14.174], [-1.532, -1.39, 14.181], [-1.269, -7.432, 14.201], [-5.479, -9.106, 14.285], [-2.608, -12.127, 15.847], [-2.514, -5.983, 15.837], [-5.673, -0.59, 15.819], [-5.473, -6.688, 15.884], [-3.792, -2.25, 15.91], [-3.597, -8.372, 15.883], [-0.635, -4.343, 15.857], [-0.708, -10.477, 15.94], [-1.467, -1.254, 17.672], [-1.42, -7.37, 17.669], [-2.582, -3.636, 17.636], [-2.601, -9.782, 17.684], [-4.492, -11.449, 17.65], [-4.467, -5.273, 17.657], [-5.663, -2.911, 17.674], [-5.64, -9.066, 17.687], [-2.551, -12.121, 19.485], [-2.534, -5.973, 19.442], [-5.545, -0.583, 19.465], [-5.57, -6.683, 19.448], [-3.666, -2.25, 19.454], [-3.717, -8.386, 19.458], [-0.639, -4.305, 19.485], [-0.663, -10.482, 19.477], [-1.343, -1.251, 21.219], [-1.537, -7.386, 21.246], [-2.529, -3.629, 21.278], [-2.62, -9.771, 21.282], [-4.492, -11.412, 21.273], [-4.427, -5.278, 21.194], [-5.535, -2.905, 21.316], [-5.732, -9.061, 21.25]]}, "structure_relaxed_in_r2scan": {"lattice_angstrom": [[-6.077, 0.0, 0.0], [0.0, -12.256, 0.0], [-0.559, 5.368, 37.139]], "species": ["Pt", "Ge", "Ge", "Ge", "Pt", "Pt", "Pt", "Ge", "Pt", "Pt", "Pt", "Ge", "Pt", "Ge", "Ge", "Ge", "O", "O", "O", "O", "Ga", "Ga", "Ga", "Ga", "O", "O", "O", "O", "Ga", "Ga", "Ga", "Ga", "O", "O", "O", "O", "O", "O", "O", "O", "Ga", "Ga", "Ga", "Ga", "O", "O", "O", "O", "Ga", "Ga", "Ga", "Ga", "O", "O", "O", "O", "O", "O", "O", "O", "Ga", "Ga", "Ga", "Ga", "O", "O", "O", "O", "Ga", "Ga", "Ga", "Ga", "O", "O", "O", "O", "O", "O", "O", "O", "Ga", "Ga", "Ga", "Ga", "O", "O", "O", "O", "Ga", "Ga", "Ga", "Ga", "O", "O", "O", "O", "O", "O", "O", "O", "Ga", "Ga", "Ga", "Ga", "O", "O", "O", "O", "Ga", "Ga", "Ga", "Ga", "O", "O", "O", "O", "O", "O", "O", "O", "Ga", "Ga", "Ga", "Ga", "O", "O", "O", "O", "Ga", "Ga", "Ga", "Ga", "O", "O", "O", "O", "O", "O", "O", "O", "Ga", "Ga", "Ga", "Ga", "O", "O", "O", "O", "Ga", "Ga", "Ga", "Ga", "O", "O", "O", "O", "O", "O", "O", "O", "Ga", "Ga", "Ga", "Ga", "O", "O", "O", "O", "Ga", "Ga", "Ga", "Ga", "O", "O", "O", "O", "Ge", "Ge", "Ge", "Pt", "Ge", "Pt", "Pt", "Pt", "Ge", "Pt", "Pt", "Pt", "Ge", "Ge", "Ge", "Pt", "Pt", "Pt", "Pt", "Pt", "Ge", "Ge", "Ge", "Ge", "Ge", "Ge", "Pt", "Pt", "Ge", "Ge", "Pt", "Pt", "Pt", "Pt", "Pt", "Pt", "Ge", "Ge", "Ge", "Ge", "Ge", "Ge", "Pt", "Pt", "Ge", "Ge", "Pt", "Pt"], "cartesian_positions_angstrom": [[-5.236, -12.083, -14.142], [-3.059, -7.506, -14.202], [-3.3, -1.404, -14.169], [-0.157, -9.795, -14.195], [-2.139, -11.34, -13.966], [-1.721, -5.285, -13.997], [-4.904, -5.933, -13.945], [-0.007, -3.527, -13.943], [-4.758, -8.528, -12.581], [-1.778, -8.829, -12.553], [-2.197, -2.808, -12.526], [-4.002, -10.874, -12.374], [-5.118, -1.976, -12.303], [-0.499, -6.736, -12.304], [-1.07, -0.584, -12.337], [-3.438, -4.934, -12.273], [-4.34, -11.87, -10.813], [-3.176, -5.867, -10.71], [-0.177, -5.981, -10.678], [-1.336, -12.098, -10.687], [-6.068, -2.791, -10.189], [-3.11, -2.751, -10.215], [-4.512, -8.881, -10.17], [-1.487, -8.895, -10.127], [-1.545, -3.725, -9.759], [-6.035, -9.863, -9.739], [-4.582, -3.796, -9.679], [-2.993, -9.87, -9.706], [-2.923, -11.777, -9.486], [-5.955, -11.756, -9.488], [-1.617, -5.613, -9.45], [-4.646, -5.672, -9.45], [-3.029, -1.403, -8.887], [-6.018, -1.406, -8.845], [-1.559, -7.536, -8.827], [-4.575, -7.541, -8.839], [-4.521, -11.626, -8.112], [-1.484, -11.632, -8.103], [-3.058, -5.51, -8.073], [-0.035, -5.508, -8.087], [-1.486, -1.266, -7.432], [-4.54, -1.269, -7.428], [-3.051, -7.4, -7.404], [-0.024, -7.399, -7.408], [-1.507, -3.164, -7.08], [-0.01, -9.3, -7.067], [-4.547, -3.162, -7.047], [-3.046, -9.298, -7.052], [-4.565, -10.292, -6.794], [0.011, -4.156, -6.79], [-3.028, -4.152, -6.787], [-1.528, -10.298, -6.79], [-4.574, -7.044, -6.262], [-3.018, -0.921, -6.275], [-1.531, -7.04, -6.254], [0.017, -0.906, -6.261], [-4.559, -10.77, -5.025], [-3.035, -4.639, -5.022], [-1.52, -10.771, -5.022], [0.0, -4.639, -5.024], [-4.557, -7.505, -4.484], [-3.038, -1.377, -4.484], [-1.519, -7.505, -4.484], [0.0, -1.377, -4.484], [-4.557, -2.371, -4.196], [-3.038, -8.498, -4.196], [-1.519, -2.371, -4.196], [0.0, -8.498, -4.196], [-4.557, -4.28, -3.866], [-3.038, -10.408, -3.866], [-1.519, -4.28, -3.866], [0.0, -10.408, -3.866], [-4.557, -6.171, -3.178], [-3.038, -0.043, -3.178], [-1.519, -6.171, -3.178], [0.0, -0.043, -3.178], [-4.557, -10.242, -2.462], [-3.038, -4.115, -2.462], [-1.519, -10.242, -2.462], [0.0, -4.115, -2.462], [-4.557, -12.133, -1.775], [-3.038, -6.005, -1.775], [-1.519, -12.133, -1.775], [0.0, -6.005, -1.775], [-4.557, -1.787, -1.445], [-3.038, -7.915, -1.445], [-1.519, -1.787, -1.445], [0.0, -7.915, -1.445], [-4.557, -8.908, -1.156], [-3.038, -2.78, -1.156], [-1.519, -8.908, -1.156], [0.0, -2.78, -1.156], [-4.557, -5.652, -0.616], [-3.038, -11.78, -0.616], [-1.519, -5.652, -0.616], [0.0, -11.78, -0.616], [-4.557, -9.376, 0.616], [-3.038, -3.248, 0.616], [-1.519, -9.376, 0.616], [0.0, -3.248, 0.616], [-4.557, -6.119, 1.156], [-3.038, -12.247, 1.156], [-1.519, -6.119, 1.156], [0.0, -12.247, 1.156], [-4.557, -0.985, 1.445], [-3.038, -7.113, 1.445], [-1.519, -0.985, 1.445], [0.0, -7.113, 1.445], [-4.557, -2.894, 1.775], [-3.038, -9.022, 1.775], [-1.519, -2.894, 1.775], [0.0, -9.022, 1.775], [-4.557, -4.785, 2.462], [-3.038, -10.913, 2.462], [-1.519, -4.785, 2.462], [0.0, -10.913, 2.462], [-4.557, -8.857, 3.178], [-3.038, -2.729, 3.178], [-1.519, -8.857, 3.178], [0.0, -2.729, 3.178], [-4.557, -10.747, 3.866], [-3.038, -4.619, 3.866], [-1.519, -10.747, 3.866], [0.0, -4.619, 3.866], [-4.557, -0.401, 4.196], [-3.038, -6.529, 4.196], [-1.519, -0.401, 4.196], [0.0, -6.529, 4.196], [-4.557, -7.522, 4.484], [-3.038, -1.394, 4.484], [-1.519, -7.522, 4.484], [0.0, -1.394, 4.484], [-4.558, -4.26, 5.024], [-3.037, -10.384, 5.022], [-1.523, -4.26, 5.022], [0.002, -10.386, 5.025], [-4.575, -7.993, 6.262], [-3.027, -1.859, 6.255], [-1.54, -7.978, 6.275], [0.016, -1.855, 6.262], [-3.03, -10.856, 6.79], [-4.57, -4.742, 6.791], [-1.53, -4.747, 6.788], [-6.069, -10.862, 6.794], [-1.512, -11.856, 7.052], [-6.088, -5.737, 7.047], [-4.547, -11.855, 7.067], [-3.052, -5.734, 7.08], [-4.534, -1.499, 7.408], [-1.507, -1.499, 7.404], [-3.072, -7.632, 7.432], [-0.018, -7.629, 7.428], [-4.524, -3.39, 8.087], [-1.5, -3.389, 8.073], [-3.074, -9.522, 8.104], [-0.038, -9.528, 8.112], [-6.06, -1.357, 8.84], [-2.999, -1.362, 8.828], [-4.617, -7.492, 8.846], [-1.53, -7.495, 8.887], [-5.989, -3.226, 9.45], [-2.942, -3.284, 9.451], [-4.681, -9.397, 9.489], [-1.636, -9.377, 9.486], [-1.566, -11.284, 9.705], [0.023, -5.102, 9.679], [-4.601, -11.291, 9.739], [-3.014, -5.172, 9.758], [-3.072, -0.003, 10.127], [-0.048, -0.017, 10.17], [-1.45, -6.146, 10.216], [-4.568, -6.106, 10.189], [-3.224, -9.054, 10.687], [-4.382, -2.916, 10.679], [-1.383, -3.031, 10.711], [-0.22, -9.284, 10.812], [-3.491, -8.311, 12.338], [-1.121, -3.962, 12.275], [-4.061, -2.159, 12.305], [-5.517, -6.915, 12.306], [-0.558, -10.277, 12.375], [-2.365, -6.087, 12.526], [-2.783, -0.065, 12.553], [-5.877, -0.366, 12.582], [-4.552, -5.363, 13.946], [-5.733, -2.959, 13.946], [-2.838, -3.607, 13.998], [-2.421, -9.809, 13.966], [-4.403, -11.353, 14.196], [-1.501, -1.385, 14.203], [-1.261, -7.488, 14.17], [-5.402, -9.065, 14.142], [-2.541, -12.141, 15.873], [-2.463, -6.018, 15.837], [-5.61, -0.594, 15.811], [-5.463, -6.696, 15.874], [-3.771, -2.274, 15.916], [-3.59, -8.405, 15.893], [-0.63, -4.339, 15.856], [-0.651, -10.438, 15.895], [-1.427, -1.266, 17.675], [-1.398, -7.38, 17.667], [-2.576, -3.628, 17.663], [-2.597, -9.794, 17.722], [-4.475, -11.449, 17.65], [-4.431, -5.302, 17.648], [-5.637, -2.953, 17.698], [-5.648, -9.086, 17.721], [-2.544, -12.151, 19.478], [-2.525, -5.985, 19.419], [-5.56, -0.57, 19.444], [-5.55, -6.692, 19.422], [-3.693, -2.256, 19.466], [-3.724, -8.398, 19.474], [-0.646, -4.33, 19.492], [-0.69, -10.477, 19.494], [-1.349, -1.249, 21.225], [-1.53, -7.374, 21.247], [-2.578, -3.638, 21.268], [-2.657, -9.762, 21.303], [-4.491, -11.439, 21.286], [-4.468, -5.34, 21.246], [-5.586, -2.929, 21.331], [-5.734, -9.083, 21.267]]}}], "notes_on_the_results": {"notes": ["the valence edge is the highest level on the k-mesh, without spin–orbit coupling, so the gap and the hole barrier may be a little over this method's converged values"]}, "run_times": ["structure search with the learned potential PET-MAD, 2 runs (224 to 229 atoms): 796 to 1,017 s each on 16 vCPUs (AMD EPYC, Intel Xeon).", "r²SCAN relaxation (224 atoms): 533 s on 16 vCPUs (Intel Xeon).", "r²SCAN single point (224 atoms): 1,414 s on 16 vCPUs (Intel Xeon)."]}